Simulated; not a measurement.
{"material": "amorphous Ta₇₀La₃₀ oxide", "nominal_atomic_percent": {"La": 9.38, "O": 68.75, "Ta": 21.88}, "how_its_cells_were_made": "The learned potential PET-MAD-S 1.6 cooled 6 melts of about 99 atoms (starting temperature 4200 to 4500 K) at 92 to 99 K/ps, with its pressure corrected to DFT's, to 45% of their starting temperature, and then to 300 K in a few ps. VASP, in r²SCAN+rVV10 without spin, then relaxed each glass's atoms and volume at 0 K. Springs kept the hot anions from pairing. So fast a quench leaves more disorder than a real glass has, and the composition may really crystallise or unmix.", "cell": "Number 3 of 6. One cell's values scatter about the glass's.", "atoms_in_the_cell": {"La": 10, "O": 70, "Ta": 22}, "structure": {"method": "A learned potential's quench, last relaxed in r²SCAN+rVV10 by our DFT code.", "cubic_cell_side_angstrom": 11.294, "positions_angstrom": {"La": [[5.46, 10.59, 7.46], [10.04, 9.2, 2.29], [4.08, 7.46, 9.64], [10.0, 11.26, 10.13], [5.42, 5.5, 3.65], [11.13, 8.96, 6.28], [10.53, 7.3, 10.46], [5.81, 0.45, 3.28], [9.93, 3.69, 10.03], [7.43, 5.82, 7.18]], "O": [[8.19, 10.2, 3.51], [3.44, 6.45, 4.79], [10.82, 0.81, 5.85], [2.21, 3.47, 1.26], [6.16, 10.27, 5.25], [1.61, 5.87, 2.49], [8.5, 5.61, 10.67], [1.76, 7.66, 10.62], [3.83, 9.01, 0.43], [1.97, 10.79, 10.69], [7.68, 11.26, 8.13], [0.58, 4.07, 8.46], [7.23, 3.47, 6.61], [5.78, 1.68, 7.48], [10.78, 10.19, 4.19], [4.0, 7.1, 2.39], [10.61, 2.95, 1.22], [6.17, 3.98, 0.1], [8.52, 3.65, 2.82], [6.22, 7.71, 0.22], [8.11, 1.35, 3.6], [9.95, 3.57, 5.4], [4.35, 3.97, 2.2], [10.47, 5.22, 2.89], [1.85, 1.3, 4.23], [3.54, 3.52, 7.3], [2.84, 3.6, 9.99], [0.95, 1.43, 9.33], [5.24, 4.97, 6.16], [10.41, 1.55, 3.49], [0.18, 7.05, 8.21], [4.37, 5.62, 11.18], [3.26, 6.45, 7.69], [9.44, 5.0, 8.13], [6.89, 7.89, 6.36], [1.03, 3.46, 3.51], [8.73, 2.01, 11.16], [8.34, 1.45, 5.88], [6.22, 6.13, 9.27], [1.92, 10.48, 6.48], [1.59, 8.74, 2.23], [1.28, 5.1, 6.11], [8.63, 9.25, 10.49], [8.77, 7.59, 3.89], [7.71, 5.16, 4.58], [6.12, 2.81, 4.46], [9.91, 6.69, 6.13], [4.21, 9.87, 3.13], [9.61, 1.81, 8.55], [4.31, 1.11, 5.56], [5.9, 9.09, 9.25], [3.81, 1.38, 2.57], [8.88, 9.86, 5.93], [1.07, 7.77, 4.74], [3.0, 1.01, 7.96], [9.47, 7.1, 1.41], [3.63, 3.63, 4.73], [6.36, 9.99, 1.37], [6.65, 0.14, 10.51], [4.7, 2.07, 11.06], [7.02, 1.72, 1.5], [6.21, 8.02, 3.51], [1.37, 2.37, 6.51], [11.2, 9.32, 0.18], [7.09, 5.82, 1.87], [0.2, 10.08, 8.57], [7.27, 2.82, 9.31], [3.31, 9.62, 8.62], [9.63, 0.12, 1.33], [0.1, 5.25, 0.07]], "Ta": [[5.22, 2.96, 6.2], [1.95, 2.82, 8.54], [3.16, 5.3, 6.31], [1.93, 10.84, 8.79], [0.44, 4.43, 1.71], [7.38, 8.85, 4.85], [7.91, 1.74, 7.77], [4.02, 3.83, 0.25], [1.88, 9.14, 0.38], [10.97, 5.62, 7.16], [2.93, 2.86, 3.1], [8.1, 3.18, 4.66], [8.75, 6.01, 2.83], [0.08, 2.39, 4.91], [6.83, 9.53, 10.8], [2.48, 0.86, 5.94], [6.62, 2.01, 10.95], [9.05, 1.84, 1.83], [5.02, 8.7, 2.05], [9.33, 0.05, 4.7], [6.71, 5.82, 11.07], [2.24, 7.29, 3.41]]}}, "density": {"method": "The volume that VASP's r²SCAN+rVV10 gave after the learned potential's quench.", "known_error": "It was 4% from the measured density (root mean square) in 45 oxide glasses and dense films.", "g_per_cm3": 7.48}, "thermal_conductivity": {"method": "Calculated by the harmonic theory of Allen and Feldman, in r²SCAN+rVV10 without spin, by our plane-wave PAW DFT code. That relaxed the cell's atoms again at its volume, to 0.003 eV/Å, and found its force constants by perturbation theory, at 500 eV and Γ. They were interpolated to 4×4×4 wavevectors, with the long-ranged forces of the Born charges. A mode's diffusivity sums its couplings to the others by the heat flux, and we gave that sum's delta function a Gaussian's standard deviation of 1 meV, which is four spacings of the lower half of the modes. The modes have Bose–Einstein statistics, and the structure is frozen at every temperature. Anharmonicity, the long free paths of sound waves, any electrons' heat and a film's interfaces are left out.", "known_error": "It usually reads low, and it failed its check on films. For about 55 bulk oxide glasses at room temperature, it gave a median 0.8 of the measured value, and 0.65 to 1.1 for eight in ten. About a quarter of those were measured as diffusivities, which we multiplied by our own heat capacities. For 19 oxide and nitride films the median was 0.8 too, but that range was 0.5 to 1.6, and it predicted the changes between one laboratory's films no better than assuming none. In–Zn and In–Ga–Zn oxides read 0.45 to 0.75, and no oxide of Hf or Zr could be checked. Other temperatures are nearly unchecked, and the cold values can be much lower still, as Si₃N₄'s was at 100 K.", "at_300_k_w_per_m_k": 0.671, "along_x_y_and_z_at_300_k_w_per_m_k": [0.682, 0.679, 0.652], "by_temperature_w_per_m_k": {"100 K": 0.359, "150 K": 0.476, "200 K": 0.562, "250 K": 0.625, "300 K": 0.671, "400 K": 0.73, "500 K": 0.764, "600 K": 0.784}}, "dielectric_response": {"method": "Perturbation theory in r²SCAN+rVV10 by our DFT code, on a shifted 2×2×2 mesh, with the ions' part from the harmonic modes at Γ. One soft mode can dominate that part in a cell.", "known_error": "These weren't themselves checked against measurements. In 356 oxide cells both constants were a median 2% above those of a method in VASP, whose static constant erred by about 25% against measured oxides. That one was 1.6 to 1.8 times too high for five of nine films with much La or Zr, and only 0.4 to 0.6 of the four highest measured constants, those of Nb₂O₅, SrTa₂O₆, LaLuO₃ and a bismuth borate.", "electronic_dielectric_constant": 4.22, "static_dielectric_constant": 20.2, "mean_born_charges_e": {"La": 4.43, "O": -2.44, "Ta": 5.73}}, "run_times": ["r²SCAN+rVV10 relaxation, perturbation theory with a field and Allen–Feldman sums in our DFT code (102 atoms): 649 s on 16 vCPUs (AMD EPYC)."]}